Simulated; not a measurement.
{"formula": "TlIrBr6", "space_group": "C2/m", "property": "band gap", "method": {"name": "HSE06, without phonons or spin–orbit coupling, but for the values that name the coupling", "program": "dft", "known_error": "In our tests on nine compounds of Pd, Pt or Ir without moments, none an oxide, fluoride or chloride, HSE06 missed the measured gap by 0.3 eV on average, either way."}, "notes": ["In our tests on eight semiconductors of Ru or Ir, HSE06's gaps were 0.3 eV wider than measured on average, and r²SCAN's were the nearer in six.", "HSE06's band edges were sought on its k-mesh, at points where the ground state's bands lie at or near their edges, and where its own levels pointed to a narrower gap. So a place that symmetry doesn't fix is usually taken from those bands, and is only rough.", "The change that spin–orbit coupling makes to the gap is from HSE06 made self-consistent with it.", "In our tests on five halides of Tl or Pb, HSE06's gap with the coupling was 0.4 to 1.0 eV narrower than the measured one.", "Coordinates of k are in the reciprocal axes of the conventional cell."], "structure": {"cell": {"a": 8.193, "b": 9.98, "c": 7.038, "beta": 112.67}, "sites": [["Tl", "2a", 0, 0, 0], ["Ir", "2c", 0, 0, 0.5], ["Br", "4i", 0.2649, 0, 0.4105], ["Br", "8j", 0.1264, 0.1726, 0.7711]], "relaxed_in": "r²SCAN+rVV10", "starting_structure": "a calculated one from the Alexandria database"}, "values": {"band_gap_eV": 1.52, "gap_type": "indirect", "valence_top_at": "zone-boundary point k = (0, 1, 0)", "conduction_bottom_at": "near k = (0.83, 0, −0.53)", "least_direct_gap_eV": 1.72, "least_direct_gap_at": "zone-boundary point k = (0, 1, 0)", "band_gap_with_spin_orbit_eV": 1.48, "least_direct_gap_with_spin_orbit_eV": 1.64}, "ground_state": {"method": "r²SCAN+rVV10", "program": "dft", "energy_above_hull_meV_per_atom": 53, "band_gap_eV": 0.74, "band_gap_with_spin_orbit_eV": 0.73, "magnetic_order": "none"}, "run_times": {"this_property": ["HSE06 single point with band energies, 2 runs (8 atoms): 10 s (18 k-points, bands at 3 k-points) and 15 s (64 k-points, bands at 2 k-points) on 16 vCPUs.", "HSE06+SOC single point with band energies (8 atoms, 18 k-points, bands at 3 k-points): 43 s on 16 vCPUs (Intel Xeon).", "Together these used 18 vCPU-minutes."]}}